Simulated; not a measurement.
{"series": "A free film of a compound in the phase polar orthorhombic (Pca2₁) with (111) faces, 5 layers of cations thick, with its lattice free, with 1 × (OH⁻ added on the polarisation's positive face and H⁺ added on its negative one) in the cell", "what_changes": "the compound", "about": "These values are gathered from the members' own records, and the series may have further members that aren't given here. A pair of members is compared in the methods that have both. The methods disagree on it if two put it in opposite orders, each by more than any stated margin, and it's otherwise too close to tell if one is within that margin. Signs are counted likewise. A percentage is null where the mean size is within the margin. Agreement between methods doesn't show that they're right.", "quantities": [{"quantity": "the mean surface energy of its two faces, against free H2O at 0 K, in J/m²", "methods_and_checks": ["Single points, in VASP unless another code is named, on r²SCAN+rVV10 structures that the learned potential PET-MAD searched, at 0 K with static nuclei. One-shot HSE06 is HSE06's energy and levels on r²SCAN+rVV10's orbitals, without self-consistency. It hasn't been checked against measurements. A search with twice the effort, from another seed, found a lower form, by over 0.02 J/m², in 3 of 34 films with an ending or moved ions that keep their phase. The largest gain was 0.09 J/m², or 8% of their mean surface energy. The records give the forms so found, but a film with no such start may have missed as much."], "members": [{"member": "HfO2", "r²SCAN+rVV10": 1.209, "r²SCAN": 1.01, "PBEsol": 0.93, "LDA": 1.035, "one-shot HSE06": 0.919}, {"member": "ZrO2", "r²SCAN+rVV10": 1.097, "r²SCAN": 0.915, "PBEsol": 0.845, "LDA": 0.952, "one-shot HSE06": 0.844}, {"member": "Hf0.5Zr0.5O2", "r²SCAN+rVV10": 1.15, "r²SCAN": 0.96, "PBEsol": 0.886, "LDA": 0.992, "one-shot HSE06": 0.88}], "agreement": {"margin": 0.02, "all methods": {"on_each_member's_sign": {"agree": 3, "disagree": 0}, "on_each_pair's_order": {"agree": 3, "disagree": 0}}, "r²SCAN against r²SCAN+rVV10": {"on_each_member's_sign": {"agree": 3, "disagree": 0}, "on_each_pair's_order": {"agree": 3, "disagree": 0}, "mean_difference": -0.19, "mean_absolute_difference_as_percent_of_the_mean_size": 16.5, "mean_absolute_difference_in_changes_between_members_as_percent_of_their_mean_size": 15.2}, "PBEsol against r²SCAN+rVV10": {"on_each_member's_sign": {"agree": 3, "disagree": 0}, "on_each_pair's_order": {"agree": 3, "disagree": 0}, "mean_difference": -0.265, "mean_absolute_difference_as_percent_of_the_mean_size": 23.0, "mean_absolute_difference_in_changes_between_members_as_percent_of_their_mean_size": 24.1}, "LDA against r²SCAN+rVV10": {"on_each_member's_sign": {"agree": 3, "disagree": 0}, "on_each_pair's_order": {"agree": 3, "disagree": 0}, "mean_difference": -0.159, "mean_absolute_difference_as_percent_of_the_mean_size": 13.8, "mean_absolute_difference_in_changes_between_members_as_percent_of_their_mean_size": 25.9}, "one-shot HSE06 against r²SCAN+rVV10": {"on_each_member's_sign": {"agree": 3, "disagree": 0}, "on_each_pair's_order": {"agree": 3, "disagree": 0}, "mean_difference": -0.271, "mean_absolute_difference_as_percent_of_the_mean_size": 23.5, "mean_absolute_difference_in_changes_between_members_as_percent_of_their_mean_size": 33.0}}}, {"quantity": "the film's energy over the compound's usual crystal, against free H2O at 0 K, in meV per cation", "methods_and_checks": ["Single points, in VASP unless another code is named, on r²SCAN+rVV10 structures that the learned potential PET-MAD searched, at 0 K with static nuclei. One-shot HSE06 is HSE06's energy and levels on r²SCAN+rVV10's orbitals, without self-consistency. It hasn't been checked against measurements. A search with twice the effort, from another seed, found a lower form, by over 0.02 J/m², in 3 of 34 films with an ending or moved ions that keep their phase. The largest gain was 0.09 J/m², or 8% of their mean surface energy. The records give the forms so found, but a film with no such start may have missed as much."], "members": [{"member": "HfO2", "r²SCAN+rVV10": 383.8, "r²SCAN": 344.8, "PBEsol": 320.7, "LDA": 338.7, "one-shot HSE06": 329.5}, {"member": "ZrO2", "r²SCAN+rVV10": 348.1, "r²SCAN": 311.2, "PBEsol": 293.7, "LDA": 312.1, "one-shot HSE06": 303.3}, {"member": "Hf0.5Zr0.5O2", "r²SCAN+rVV10": 364.4, "r²SCAN": 326.5, "PBEsol": 306.1, "LDA": 324.3, "one-shot HSE06": 315.4}], "agreement": {"margin": 3.0, "all methods": {"on_each_member's_sign": {"agree": 3, "disagree": 0}, "on_each_pair's_order": {"agree": 3, "disagree": 0}}, "r²SCAN against r²SCAN+rVV10": {"on_each_member's_sign": {"agree": 3, "disagree": 0}, "on_each_pair's_order": {"agree": 3, "disagree": 0}, "mean_difference": -37.9, "mean_absolute_difference_as_percent_of_the_mean_size": 10.4, "mean_absolute_difference_in_changes_between_members_as_percent_of_their_mean_size": 5.9}, "PBEsol against r²SCAN+rVV10": {"on_each_member's_sign": {"agree": 3, "disagree": 0}, "on_each_pair's_order": {"agree": 3, "disagree": 0}, "mean_difference": -58.6, "mean_absolute_difference_as_percent_of_the_mean_size": 16.0, "mean_absolute_difference_in_changes_between_members_as_percent_of_their_mean_size": 24.4}, "LDA against r²SCAN+rVV10": {"on_each_member's_sign": {"agree": 3, "disagree": 0}, "on_each_pair's_order": {"agree": 3, "disagree": 0}, "mean_difference": -40.4, "mean_absolute_difference_as_percent_of_the_mean_size": 11.1, "mean_absolute_difference_in_changes_between_members_as_percent_of_their_mean_size": 25.5}, "one-shot HSE06 against r²SCAN+rVV10": {"on_each_member's_sign": {"agree": 3, "disagree": 0}, "on_each_pair's_order": {"agree": 3, "disagree": 0}, "mean_difference": -49.4, "mean_absolute_difference_as_percent_of_the_mean_size": 13.5, "mean_absolute_difference_in_changes_between_members_as_percent_of_their_mean_size": 26.6}}}, {"quantity": "the film's gap, in eV", "methods_and_checks": ["Single points, in VASP unless another code is named, on r²SCAN+rVV10 structures that the learned potential PET-MAD searched, at 0 K with static nuclei. One-shot HSE06 is HSE06's energy and levels on r²SCAN+rVV10's orbitals, without self-consistency. The crystals' ionisation energies in HSE06, one-shot or self-consistent, against 9 from photoemission on oxides and GaN: 7% off on average (our mark is 10%), and 3 are too large in size; the changes between them are 71% off (mark 50%), and 24 of 27 go the right way. This missed our marks. A search with twice the effort, from another seed, found a lower form, by over 0.02 J/m², in 3 of 34 films with an ending or moved ions that keep their phase. The largest gain was 0.09 J/m², or 8% of their mean surface energy. The records give the forms so found, but a film with no such start may have missed as much. With hydrogen on the faces, the levels depend on which of several nearly tied arrangements is lowest. In 33 of our first 94 watered films with several forms, those within 0.1 eV of each other differed by over 0.5 eV in the vacuum's step, and by up to 1.9 eV, or 30% of an ionisation energy. One-shot gaps are wider than self-consistent ones by 10% in TiO2, 32% in CeO2, and within 5% of them in our other compounds that had both."], "members": [{"member": "HfO2", "r²SCAN+rVV10": 4.66, "one-shot HSE06": 5.89}, {"member": "ZrO2", "r²SCAN+rVV10": 4.25, "one-shot HSE06": 5.45}, {"member": "Hf0.5Zr0.5O2", "r²SCAN+rVV10": 4.42, "one-shot HSE06": 5.63}], "agreement": {"margin": 0.05, "one-shot HSE06 against r²SCAN+rVV10": {"on_each_member's_sign": {"agree": 3, "disagree": 0}, "on_each_pair's_order": {"agree": 3, "disagree": 0}, "mean_difference": 1.21, "mean_absolute_difference_as_percent_of_the_mean_size": 27.3, "mean_absolute_difference_in_changes_between_members_as_percent_of_their_mean_size": 7.3}}}, {"quantity": "the crystal's ionisation energy through the film's faces, as their mean, in eV", "methods_and_checks": ["Single points, in VASP unless another code is named, on r²SCAN+rVV10 structures that the learned potential PET-MAD searched, at 0 K with static nuclei. One-shot HSE06 is HSE06's energy and levels on r²SCAN+rVV10's orbitals, without self-consistency. The crystals' ionisation energies in HSE06, one-shot or self-consistent, against 9 from photoemission on oxides and GaN: 7% off on average (our mark is 10%), and 3 are too large in size; the changes between them are 71% off (mark 50%), and 24 of 27 go the right way. This missed our marks. A search with twice the effort, from another seed, found a lower form, by over 0.02 J/m², in 3 of 34 films with an ending or moved ions that keep their phase. The largest gain was 0.09 J/m², or 8% of their mean surface energy. The records give the forms so found, but a film with no such start may have missed as much. With hydrogen on the faces, the levels depend on which of several nearly tied arrangements is lowest. In 33 of our first 94 watered films with several forms, those within 0.1 eV of each other differed by over 0.5 eV in the vacuum's step, and by up to 1.9 eV, or 30% of an ionisation energy. One-shot gaps are wider than self-consistent ones by 10% in TiO2, 32% in CeO2, and within 5% of them in our other compounds that had both."], "members": [{"member": "HfO2", "r²SCAN+rVV10": 6.61, "one-shot HSE06": 7.36}, {"member": "ZrO2", "r²SCAN+rVV10": 6.51, "one-shot HSE06": 7.26}, {"member": "Hf0.5Zr0.5O2", "r²SCAN+rVV10": 6.52, "one-shot HSE06": 7.27}], "agreement": {"margin": 0.05, "one-shot HSE06 against r²SCAN+rVV10": {"on_each_member's_sign": {"agree": 3, "disagree": 0}, "on_each_pair's_order": {"agree": 2, "disagree": 0, "too_close_to_tell": 1}, "mean_difference": 0.75, "mean_absolute_difference_as_percent_of_the_mean_size": 11.5, "mean_absolute_difference_in_changes_between_members_as_percent_of_their_mean_size": 0.0}}}, {"quantity": "the energy of the change from the bare film, against free H2O at 0 K, in eV for each pair of charges", "methods_and_checks": ["Single points, in VASP unless another code is named, on r²SCAN+rVV10 structures that the learned potential PET-MAD searched, at 0 K with static nuclei. One-shot HSE06 is HSE06's energy and levels on r²SCAN+rVV10's orbitals, without self-consistency. It hasn't been checked against measurements. A search with twice the effort, from another seed, found a lower form, by over 0.02 J/m², in 3 of 34 films with an ending or moved ions that keep their phase. The largest gain was 0.09 J/m², or 8% of their mean surface energy. The records give the forms so found, but a film with no such start may have missed as much."], "members": [{"member": "HfO2", "r²SCAN+rVV10": -2.905, "r²SCAN": -2.64, "PBEsol": -2.581, "LDA": -3.123, "one-shot HSE06": -2.296}, {"member": "ZrO2", "r²SCAN+rVV10": -2.63, "r²SCAN": -2.367, "PBEsol": -2.301, "LDA": -2.852, "one-shot HSE06": -2.046}, {"member": "Hf0.5Zr0.5O2", "r²SCAN+rVV10": -2.71, "r²SCAN": -2.455, "PBEsol": -2.414, "LDA": -2.937, "one-shot HSE06": -2.134}], "agreement": {"margin": 0.03, "all methods": {"on_each_member's_sign": {"agree": 3, "disagree": 0}, "on_each_pair's_order": {"agree": 3, "disagree": 0}}, "r²SCAN against r²SCAN+rVV10": {"on_each_member's_sign": {"agree": 3, "disagree": 0}, "on_each_pair's_order": {"agree": 3, "disagree": 0}, "mean_difference": 0.261, "mean_absolute_difference_as_percent_of_the_mean_size": 9.5, "mean_absolute_difference_in_changes_between_members_as_percent_of_their_mean_size": 3.6}, "PBEsol against r²SCAN+rVV10": {"on_each_member's_sign": {"agree": 3, "disagree": 0}, "on_each_pair's_order": {"agree": 3, "disagree": 0}, "mean_difference": 0.316, "mean_absolute_difference_as_percent_of_the_mean_size": 11.5, "mean_absolute_difference_in_changes_between_members_as_percent_of_their_mean_size": 12.0}, "LDA against r²SCAN+rVV10": {"on_each_member's_sign": {"agree": 3, "disagree": 0}, "on_each_pair's_order": {"agree": 3, "disagree": 0}, "mean_difference": -0.222, "mean_absolute_difference_as_percent_of_the_mean_size": 8.1, "mean_absolute_difference_in_changes_between_members_as_percent_of_their_mean_size": 3.3}, "one-shot HSE06 against r²SCAN+rVV10": {"on_each_member's_sign": {"agree": 3, "disagree": 0}, "on_each_pair's_order": {"agree": 3, "disagree": 0}, "mean_difference": 0.59, "mean_absolute_difference_as_percent_of_the_mean_size": 21.5, "mean_absolute_difference_in_changes_between_members_as_percent_of_their_mean_size": 12.0}}}, {"quantity": "the mean strain of the free lattice, in per cent", "methods_and_checks": ["Single points, in VASP unless another code is named, on r²SCAN+rVV10 structures that the learned potential PET-MAD searched, at 0 K with static nuclei. One-shot HSE06 is HSE06's energy and levels on r²SCAN+rVV10's orbitals, without self-consistency. It hasn't been checked against measurements. A search with twice the effort, from another seed, found a lower form, by over 0.02 J/m², in 3 of 34 films with an ending or moved ions that keep their phase. The largest gain was 0.09 J/m², or 8% of their mean surface energy. The records give the forms so found, but a film with no such start may have missed as much."], "members": [{"member": "HfO2", "r²SCAN+rVV10": -1.42}, {"member": "ZrO2", "r²SCAN+rVV10": -1.45}, {"member": "Hf0.5Zr0.5O2", "r²SCAN+rVV10": -1.48}]}, {"quantity": "the vacuum's level beside the polarisation's negative face, over that beside its positive one, in eV", "methods_and_checks": ["Single points, in VASP unless another code is named, on r²SCAN+rVV10 structures that the learned potential PET-MAD searched, at 0 K with static nuclei. One-shot HSE06 is HSE06's energy and levels on r²SCAN+rVV10's orbitals, without self-consistency. It hasn't been checked against measurements. A search with twice the effort, from another seed, found a lower form, by over 0.02 J/m², in 3 of 34 films with an ending or moved ions that keep their phase. The largest gain was 0.09 J/m², or 8% of their mean surface energy. The records give the forms so found, but a film with no such start may have missed as much. With hydrogen on the faces, the levels depend on which of several nearly tied arrangements is lowest. In 33 of our first 94 watered films with several forms, those within 0.1 eV of each other differed by over 0.5 eV in the vacuum's step, and by up to 1.9 eV, or 30% of an ionisation energy."], "members": [{"member": "HfO2", "r²SCAN+rVV10": -0.04, "r²SCAN": -0.04, "PBEsol": -0.05, "LDA": -0.04}, {"member": "ZrO2", "r²SCAN+rVV10": 0.04, "r²SCAN": 0.04, "PBEsol": 0.02, "LDA": 0.03}, {"member": "Hf0.5Zr0.5O2", "r²SCAN+rVV10": -0.11, "r²SCAN": -0.11, "PBEsol": -0.11, "LDA": -0.1}], "agreement": {"margin": 0.05, "all methods": {"on_each_member's_sign": {"agree": 1, "disagree": 0, "too_close_to_tell": 2}, "on_each_pair's_order": {"agree": 3, "disagree": 0}}, "r²SCAN against r²SCAN+rVV10": {"on_each_member's_sign": {"agree": 1, "disagree": 0, "too_close_to_tell": 2}, "on_each_pair's_order": {"agree": 3, "disagree": 0}, "mean_difference": 0.0, "mean_absolute_difference_as_percent_of_the_mean_size": 0.0, "mean_absolute_difference_in_changes_between_members_as_percent_of_their_mean_size": 0.0}, "PBEsol against r²SCAN+rVV10": {"on_each_member's_sign": {"agree": 1, "disagree": 0, "too_close_to_tell": 2}, "on_each_pair's_order": {"agree": 3, "disagree": 0}, "mean_difference": -0.01, "mean_absolute_difference_as_percent_of_the_mean_size": 15.8, "mean_absolute_difference_in_changes_between_members_as_percent_of_their_mean_size": 13.3}, "LDA against r²SCAN+rVV10": {"on_each_member's_sign": {"agree": 1, "disagree": 0, "too_close_to_tell": 2}, "on_each_pair's_order": {"agree": 3, "disagree": 0}, "mean_difference": 0.0, "mean_absolute_difference_as_percent_of_the_mean_size": 10.5, "mean_absolute_difference_in_changes_between_members_as_percent_of_their_mean_size": 13.3}}}, {"quantity": "the polar shift in the film's middle, as a percentage of the crystal's", "methods_and_checks": ["Single points, in VASP unless another code is named, on r²SCAN+rVV10 structures that the learned potential PET-MAD searched, at 0 K with static nuclei. One-shot HSE06 is HSE06's energy and levels on r²SCAN+rVV10's orbitals, without self-consistency. It hasn't been checked against measurements. A search with twice the effort, from another seed, found a lower form, by over 0.02 J/m², in 3 of 34 films with an ending or moved ions that keep their phase. The largest gain was 0.09 J/m², or 8% of their mean surface energy. The records give the forms so found, but a film with no such start may have missed as much. With hydrogen on the faces, the levels depend on which of several nearly tied arrangements is lowest. In 33 of our first 94 watered films with several forms, those within 0.1 eV of each other differed by over 0.5 eV in the vacuum's step, and by up to 1.9 eV, or 30% of an ionisation energy."], "members": [{"member": "HfO2", "r²SCAN+rVV10": 108.0}, {"member": "ZrO2", "r²SCAN+rVV10": 110.0}, {"member": "Hf0.5Zr0.5O2", "r²SCAN+rVV10": 110.0}]}]}